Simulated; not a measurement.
{"formula": "C9H11Cu2N15", "space_group": "P-1", "property": "band gap", "method": {"name": "HSE06, without phonons or spin–orbit coupling", "program": "dft", "known_error": "In our tests on 44 magnetic insulators of 3d metals, HSE06 missed the measured gap, mostly an edge of absorption, by 0.7 eV on average, and was usually too wide."}, "notes": ["Excitations within a partly filled d shell can absorb light far below this gap.", "The remaining notes are on the crystal's structure and ground state.", "r²SCAN makes azides too stable beside N₂. So an azide can seem stable though the real one would release energy by giving off N₂.", "r²SCAN+rVV10 can choose the wrong magnetic order, or give one to a crystal that really has none."], "values": {"band_gap_eV": 3.13, "gap_type": "direct", "valence_top_at": "Γ", "conduction_bottom_at": "Γ", "least_direct_gap_eV": 3.13, "sizes_of_the_largest_moments_within_atomic_spheres_μB": {"Cu": 0.7}}, "structure": {"cell": {"a": 7.548, "b": 8.491, "c": 12.72, "alpha": 84.84, "beta": 80.42, "gamma": 72.65}, "sites": [["Cu", "2i", 0.1604, 0.042, 0.4139], ["Cu", "2i", 0.3103, 0.5445, 0.0826], ["C", "2i", 0.0152, 0.1917, 0.9861], ["C", "2i", 0.1062, 0.3815, 0.8858], ["C", "2i", 0.1801, 0.387, 0.3939], ["C", "2i", 0.2069, 0.1426, 0.9711], ["C", "2i", 0.2119, 0.2887, 0.2384], ["C", "2i", 0.2246, 0.4996, 0.3179], ["C", "2i", 0.2771, 0.2248, 0.6506], ["C", "2i", 0.4451, 0.9644, 0.6462], ["C", "2i", 0.4617, 0.2161, 0.6192], ["N", "2i", 0.0461, 0.659, 0.0676], ["N", "2i", 0.1077, 0.8614, 0.5191], ["N", "2i", 0.1103, 0.9404, 0.2625], ["N", "2i", 0.1721, 0.2543, 0.3429], ["N", "2i", 0.2034, 0.7262, 0.5449], ["N", "2i", 0.2297, 0.8606, 0.2017], ["N", "2i", 0.2444, 0.4363, 0.2195], ["N", "2i", 0.2609, 0.2648, 0.9083], ["N", "2i", 0.2704, 0.0651, 0.6676], ["N", "2i", 0.2567, 0.7275, 0.7889], ["N", "2i", 0.2915, 0.5978, 0.5698], ["N", "2i", 0.3363, 0.6591, 0.8566], ["N", "2i", 0.349, 0.7794, 0.1402], ["N", "2i", 0.4168, 0.5872, 0.929], ["N", "2i", 0.4345, 0.9476, 0.3834], ["H", "2i", 0.0807, 0.8696, 0.9688], ["H", "2i", 0.107, 0.4911, 0.8361], ["H", "2i", 0.1506, 0.0315, 0.694], ["H", "2i", 0.1572, 0.3912, 0.4795], ["H", "2i", 0.1528, 0.3284, 0.6623], ["H", "2i", 0.2152, 0.2077, 0.1769], ["H", "2i", 0.2427, 0.6187, 0.3267], ["H", "2i", 0.3063, 0.0333, 0.9991], ["H", "2i", 0.3987, 0.2618, 0.8815], ["H", "2i", 0.4793, 0.8317, 0.6513], ["H", "2i", 0.4777, 0.6836, 0.4013]], "relaxed_in": "r²SCAN+rVV10", "starting_structure": "a measured one from the Crystallography Open Database"}, "ground_state": {"method": "r²SCAN+rVV10", "program": "dft", "energy_above_hull_meV_per_atom": 306, "band_gap_eV": 1.35, "magnetic_order": "antiferromagnetic"}, "notes_on_the_results": {"notes": ["The remaining notes are on the crystal's structure and ground state.", "Its volume ends 6% smaller than in the measured structure from which it began. The calculation leaves out thermal and zero-point expansion."]}, "run_times": {"this_property": ["HSE06 single point with band energies (74 atoms, 12 k-points, bands at 6 k-points, spin-polarised): 1.9 min on 32 vCPUs (AMD EPYC)."]}}